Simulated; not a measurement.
{"formula": "Ba3SrMg2Si4O14", "space_group": "Cm", "property": "Pockels effect", "method": {"name": "r²SCAN perturbation theory for χ⁽²⁾, the Raman tensors, the Born charges and the vibrations at Γ, in a clamped cell at 0 K and at low optical frequency", "program": "The DFT code, with our own scripts for combining those by Veithen, Gonze and Ghosez's formula", "known_error": "In our tests on ten bulk crystals with gaps over 1.5 eV in r²SCAN, a main entry was typically 16% from the measured one and 0.6 to 1.3 times it, but three or four times off against films of AlN and GaN, and other entries were rougher."}, "notes": ["r is in Voigt's notation, with x, y and z along a, b and c. Symmetry gives the entries that aren't listed, and all change sign in the inverted crystal.", "Each largest value is over all polarisations of the light and directions of the field. The field's sense, which isn't given, is the one that makes r positive, and its parts' signs follow that.", "A field E changes the refractive index n by −n³rE/2.", "A direction in square brackets is a lattice vector's.", "The electrons' and the ions' parts are given for the six largest entries only.", "The remaining notes are on the crystal's structure and ground state.", "The gap in r²SCAN is typically 20 to 30% too narrow, by our tests."], "values": {"largest_r_pm_per_V": 0.58, "largest_n3r_pm_per_V": 2.71, "largest_n3r_over_the_permittivity_along_the_field_pm_per_V": 0.34, "of_the_largest_r": {"light_polarised": "along [1 0 −1]", "field": "at θ = 82° from z and φ = 180° from x", "electrons_part_pm_per_V": 0.1, "ions_part_pm_per_V": 0.48, "clamped_permittivity_along_the_field": 7.96, "vibrations_that_give_most": [{"frequency_cm-1": 137, "part_pm_per_V": 0.3, "kinetic_energy": "44% on O, 31% on Ba and 11% on Si"}, {"frequency_cm-1": 225, "part_pm_per_V": 0.12, "kinetic_energy": "76% on O and 14% on Mg"}]}, "r_pm_per_V": {"r11": 0.43, "r42": 0.37, "r21": -0.32, "r51": -0.28, "r23": 0.26, "r62": -0.17, "r13": -0.14, "r53": -0.04, "r31": 0.03, "r33": 0.02}, "electrons_parts_pm_per_V": {"r11": 0.09, "r42": 0.07, "r21": -0.11, "r51": -0.06, "r23": 0.07, "r62": -0.11}, "ions_parts_pm_per_V": {"r11": 0.35, "r42": 0.3, "r21": -0.21, "r51": -0.23, "r23": 0.19, "r62": -0.06}, "refractive_indices_for_light_polarised": {"at θ = 88° from z and φ = 0° from x": 1.662, "along b": 1.667, "at θ = 2° from z and φ = 180° from x": 1.689}}, "structure": {"cell": {"a": 11.496, "b": 11.617, "c": 5.345, "beta": 90.53}, "sites": [["Ba", "2a", 0, 0, 0], ["Ba", "4b", 0.1613, 0.3345, 0.9776], ["Sr", "2a", 0.3289, 0, 0.9949], ["Mg", "4b", 0.413, 0.2492, 0.4835], ["Si", "2a", 0.5185, 0, 0.4359], ["Si", "2a", 0.7974, 0, 0.4444], ["Si", "4b", 0.1694, 0.1354, 0.5338], ["O", "2a", 0.1695, 0, 0.6394], ["O", "2a", 0.5114, 0, 0.7358], ["O", "2a", 0.6583, 0, 0.3515], ["O", "2a", 0.8015, 0, 0.7447], ["O", "4b", 0.0522, 0.191, 0.6547], ["O", "4b", 0.173, 0.1354, 0.2332], ["O", "4b", 0.2819, 0.191, 0.6767], ["O", "4b", 0.3521, 0.3863, 0.3103], ["O", "4b", 0.4649, 0.1132, 0.2949]], "relaxed_in": "r²SCAN", "starting_structure": "a calculated one from the Materials Project"}, "ground_state": {"method": "r²SCAN", "program": "dft", "energy_above_hull_meV_per_atom": 1, "magnetic_order": "none"}, "notes_on_the_results": {"notes": ["The electrons' response keeps r²SCAN's own gap, which is about 5.3 eV on its k-mesh, though a mesh can miss the band edges. The cell is clamped, as above its acoustic resonances, so the part that a piezoelectric strain adds is left out.", "The product n³r is largest for about the same light and field as r.", "The ratio of n³r to the clamped permittivity along the field is largest for about the same light and field as r."]}, "run_times": {"this_property": ["r²SCAN DFPT Raman tensors and χ⁽²⁾ with their ground state (24 atoms, 12 k-points, 36-point k-mesh for the density and further k-points of its own for the field's response): 90 s on 16 vCPUs (Intel Xeon).", "r²SCAN DFPT Γ-point phonons, permittivity and Born charges with their ground state (24 atoms, 24 k-points, further k-points of its own for the field's response): 73 s on 16 vCPUs (AMD EPYC).", "Together these used 43 vCPU-minutes."]}}